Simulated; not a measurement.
{"formula": "Ba2SrUAs4", "space_group": "P2/m", "property": "relaxed structure and formation energy", "method": {"name": "r²SCAN+rVV10", "program": "dft", "known_error": "On compounds of Pa to Cm in our tests, with or without rVV10, it missed over 50 measured formation enthalpies by 0.07 to 0.08 eV per atom and 147 volumes by 2.2% on average. Its competing phases and elements may have used any of our builds. Put on one zero, their energies agreed within 0.13 meV per atom in nine of ten, but about one magnetic run in fifty ended in another state."}, "notes": ["A learned potential took the relaxation's first steps, and DFT finished it. No distortion of lower symmetry was looked for, except any that an order of spins or orbitals brings, so the crystal may be unstable against one.", "The values with spin–orbit coupling rest on a further run, with no atom moved and the spins started along c. All the others leave it out. With Pa to Cm we haven't tested the coupling's effect on the formation energy against measurement, and it can differ much between functionals and between programs.", "The hull is built from a list of measured and predicted phases of these elements, in the same method. Most of those were relaxed by a learned potential and then loosely by DFT, which in a few left the potential's cell as it was.", "In our tests the cohesive energies of Th to Cm missed by up to 1 eV per atom.", "The states at the Fermi level are averaged over about 0.1 eV.", "A label such as Ba1 counts that element's sites, in the structure's order.", "Our list of phases has no other structure of this formula, so none was compared.", "A partly filled 5f shell has several states in r²SCAN, and a calculation can end in one that is up to 0.1 eV per atom above the lowest, with another gap and another ranking of the magnetic orders. In our tests, r²SCAN's volumes for metals with moments on uranium ran from 4% too small to 7% too large.", "The moments on uranium are the spins alone, without the orbital moment, which opposes the spin and is usually as large or larger. The real moments on uranium, and their order, may be quite different, and in many such metals they vanish.", "Uranium has no stable isotope, so this crystal is radioactive.", "r²SCAN+rVV10 can give a metal moments that are too large, or that the real one lacks, and can choose the wrong order."], "caution": "Some of these results are doubtful; see the notes after them.", "structure": {"cell": {"a": 7.607, "b": 4.445, "c": 7.812, "beta": 109.29}, "sites": [["Ba", "1a", 0, 0, 0], ["Ba", "1e", 0.5, 0.5, 0], ["Sr", "1f", 0, 0.5, 0.5], ["U", "1g", 0.5, 0, 0.5], ["As", "2m", 0.2738, 0, 0.7104], ["As", "2n", 0.2907, 0.5, 0.2977]], "relaxed_in": "r²SCAN+rVV10", "before_relaxation": {"source": "a calculated one from the Alexandria database", "space_group": "P2/m", "cell": {"a": 7.675, "b": 4.467, "c": 7.87, "beta": 109.17}, "sites": [["Ba", "1a", 0, 0, 0], ["Ba", "1e", 0.5, 0.5, 0], ["Sr", "1f", 0, 0.5, 0.5], ["U", "1g", 0.5, 0, 0.5], ["As", "2m", 0.2752, 0, 0.7092], ["As", "2n", 0.294, 0.5, 0.3009]]}}, "values": {"formation_energy_eV_per_atom": -1.181, "energy_above_hull_meV_per_atom": 112, "cohesive_energy_eV_per_atom": 4.26, "band_gap_eV": 0.0, "states_at_fermi_level_per_eV_per_atom": 0.26, "unenhanced_sommerfeld_coefficient_mJ_per_K2_per_mol_of_atoms": 0.62, "density_g_per_cm3": 5.99, "volume_Å3_per_atom": 31.16, "magnetic_order": "antiferromagnetic", "kind_of_order_is_decided_in_this_method": true, "net_moment_μB_per_formula_unit": 0.0, "formation_energy_with_spin_orbit_eV_per_atom": -1.204, "band_gap_with_spin_orbit_eV": 0.0, "states_at_fermi_level_with_spin_orbit_per_eV_per_atom": 0.28, "dimensions_of_bonding": 3, "is_polar": false, "nearest_neighbours_Å": {"U–As": 2.74, "Sr–As": 3.11, "Ba–As": 3.22}, "neighbours": {"Ba1": "6 As (4 at 3.44 and 2 at 3.55 Å) [BaAs₆ octahedron, angles 80 to 100°]", "Ba2": "6 As (2 at 3.22 and 4 at 3.23 Å) [BaAs₆ octahedron, angles 77 to 103°]", "Sr": "6 As (2 at 3.11 and 4 at 3.12 Å) [SrAs₆ octahedron, angles 79 to 101°]", "U": "6 As (2 at 2.74 and 4 at 2.88 Å) [UAs₆ octahedron, angles 79 to 101°]", "As1": "1 U at 2.74 Å, 2 Sr at 3.12 Å and 3 Ba (2 at 3.23 and 1 at 3.55 Å)", "As2": "2 U at 2.88 Å, 1 Sr at 3.11 Å and 3 Ba (1 at 3.22 and 2 at 3.44 Å)"}, "lowest_mixture_of_other_formulas": [{"formula": "SrUAs2", "space_group": "R-3m", "share_of_atoms": 0.5, "formation_energy_eV_per_atom": -1.283, "structure_is_from": "Alexandria"}, {"formula": "Ba5As4", "space_group": "Cmce", "share_of_atoms": 0.281, "formation_energy_eV_per_atom": -1.375, "structure_is_by_analogy": true}, {"formula": "Ba3As4", "space_group": "Fdd2", "share_of_atoms": 0.219, "formation_energy_eV_per_atom": -1.213, "structure_is_by_analogy": true}], "energy_above_that_mixture_meV_per_atom": 112}, "notes_on_the_results": {"notes": ["Through its 6 As, Ba1 shares edges with 6 Ba, 4 Sr and 2 U, and corners with 6 U. Through its 6 As, Ba2 shares edges with 6 Ba, 2 Sr and 4 U, and corners with 6 Sr. Through its 6 As, Sr shares edges with 6 Ba, 2 Sr and 4 U, and corners with 6 Ba. Through its 6 As, U shares edges with 6 Ba, 4 Sr and 2 U, and corners with 6 Ba.", "The formation energy is relative to bcc Ba, fcc Sr (ferromagnetic in r²SCAN+rVV10, unlike the real metal; the moments lower that metal by about 8 meV per Sr atom), α-U and grey As.", "It has no gap, as the valence and conduction bands overlap, by at least 0.56 eV. DFT can miss strong correlation in the 5f bands of uranium, so the real states at the Fermi level may be quite different.", "With spin–orbit coupling it has no gap, as the valence and conduction bands overlap by at least 0.35 eV. Without it there is none, as they overlap by at least 0.56 eV. The two overlaps come from different k-points, so a change in them needn't all be the coupling's.", "Spin–orbit coupling takes its largest spin moment from 1.00 to 0.62 μB."]}, "run_times": {"relaxation_and_ground_state": ["The learned potential PET-OMat, first guess at the structure, which DFT may not use (8 atoms): 17 s on 4 vCPUs (Intel Xeon).", "r²SCAN+rVV10 single point, 2 runs (8 atoms): 18 s (140 k-points, light settings) and 24 s (36 k-points, spin-polarised) on 4 vCPUs (Intel Xeon).", "r²SCAN+rVV10 single point, 12 runs (spin-polarised): from 12 s (16 atoms, 64 k-points, light settings) to 1.8 min (16 atoms, 196 k-points) on 16 vCPUs (Intel Xeon), summing to 6.9 min.", "r²SCAN+rVV10 relaxation (8 atoms, 144 k-points, spin-polarised, 4 steps): 1.9 min on 16 vCPUs (Intel Xeon).", "r²SCAN+rVV10 single point with band energies, 3 runs (16 atoms, 196 k-points, spin-polarised): from 51 s (bands at 11 k-points) to 99 s (bands at 162 k-points) on 16 vCPUs (Intel Xeon), summing to 3.6 min.", "r²SCAN+rVV10 single point with density of states (16 atoms, 40 k-points, 320-point k-mesh for the density of states, spin-polarised): 61 s on 16 vCPUs (Intel Xeon).", "r²SCAN+rVV10+SOC single point with density of states (16 atoms, 40 k-points, 320-point k-mesh for the density of states): 4.3 min on 16 vCPUs (Intel Xeon).", "r²SCAN+rVV10+SOC single point with band energies (16 atoms, 40 k-points, bands at 13 k-points): 40 s on 16 vCPUs (AMD EPYC).", "Together these used 5.0 vCPU-hours."]}}